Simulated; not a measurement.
{"formula": "La9Ru4In5", "space_group": "I4/mmm", "property": "Bader charges", "method": {"name": "r²SCAN, with Bader's analysis of the density", "program": "our DFT code", "known_error": "In our tests on over 100 crystals, our DFT code's and VASP's mean charges of an element differed by 0.01 e in the median, and by about 0.3 e at most, in perchlorates, where our DFT code's match a calculation with all the electrons."}, "notes": ["Sites are numbered by element in the order of the structure's list, and are given only where an element's atoms differ by 0.05 e or more.", "A Bader charge is not an oxidation state: in a salt it's usually smaller, and in an alloy it also counts how the atoms share the space.", "Our own script averages the atoms' charges, and gives any maximum of the density on a bond between two like atoms of a non-metal or metalloid to those atoms.", "Electrons between the atoms, as in an electride, count as an atom's unless the density has a maximum there."], "values": {"mean_charges_e": {"La": 1.1, "Ru": -1.36, "In": -0.89}, "charges_of_unlike_sites_e": {"La1": 1.22, "La2": 1.08, "In1": -1.61, "In2": -0.71}, "mean_basin_volumes_Å3": {"La": 25.3, "Ru": 25.4, "In": 33.2}}, "structure": {"cell": {"a": 10.884, "c": 8.368}, "sites": [["La", "2a", 0, 0, 0], ["La", "16n", 0, 0.2788, 0.3011], ["Ru", "8i", 0.3484, 0, 0], ["In", "2b", 0, 0, 0.5], ["In", "8h", 0.2196, 0.2196, 0]], "relaxed_in": "r²SCAN", "starting_structure": "a calculated one from the Open Quantum Materials Database"}, "ground_state": {"method": "r²SCAN", "program": "our DFT code", "energy_above_hull_meV_per_atom": 0, "magnetic_order": "none"}, "run_times": {"this_property": ["Our DFT code, r²SCAN single point with Bader charges (18 atoms, 192 k-points): 22 s on 16 vCPUs (AMD EPYC)."]}}